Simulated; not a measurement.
{"formula": "AsP3", "space_group": "Cm", "property": "band gap under pressure", "method": {"name": "r²SCAN+rVV10, from cells of slightly less and more volume with the shape and atoms relaxed, at 0 K", "program": "dft", "known_error": "In our tests of r²SCAN on nine mostly stiff crystals without moments, the gap's dE/d ln V was on average 1.0 eV from the measured one and its dE/dP 7 meV per GPa, though a soft crystal's error per GPa can be many times that."}, "notes": ["Its molecules, chains or layers are only weakly bound to one another, so the modulus, and any slope per GPa, is rough."], "caution": "The crystal's structure or ground state is in some doubt; see the notes after the results.", "structure": {"cell": {"a": 10.968, "b": 3.35, "c": 5.804, "beta": 121.92}, "sites": [["As", "2a", 0, 0, 0], ["P", "2a", 0.1423, 0, 0.8021], ["P", "2a", 0.5143, 0, 0.5098], ["P", "2a", 0.6437, 0, 0.3128]], "relaxed_in": "r²SCAN+rVV10", "starting_structure": "a calculated one from the Alexandria database"}, "values": {"gap_slope_with_pressure_meV_per_GPa": null, "gap_slope_with_log_volume_eV": null, "least_direct_gap_slope_with_log_volume_eV": null, "hydrostatic_bulk_modulus_GPa": 16.5}, "ground_state": {"method": "r²SCAN+rVV10", "program": "dft", "energy_above_hull_meV_per_atom": 61, "band_gap_eV": 0.14, "magnetic_order": "none"}, "notes_on_the_results": {"notes": ["With 1% less and more volume (steps of 0.01 in ln V), and the shape and atoms relaxed, the pressure changes by +0.16 and −0.17 GPa, which is a bulk modulus of 16.5 GPa. Each 1% of volume changes a by 0.68%, b by 0.04% and c by 0.05%, and the angles too.", "The r²SCAN+rVV10 gap falls under 0.05 eV, which counts as none, when squeezed, so no slope is given. From the squeezed cell to the stretched one, the conduction bands begin 0.047, 0.136 and 0.224 eV above the top of the valence bands.", "The remaining notes are on the crystal's structure and ground state.", "In r²SCAN+rVV10, a gap as narrow as this crystal's is often half the real one, or less."]}, "run_times": {"this_property": ["r²SCAN+rVV10 relaxation in a fixed cell, 9 runs (4 atoms, 432 k-points): from 6 s (1 step) to 15 s (4 steps) on 16 vCPUs (AMD EPYC), summing to 85 s.", "r²SCAN+rVV10 single point with band energies, 3 runs (4 atoms): from 7 s (432 k-points, bands at 617 k-points) to 8 s (270 k-points, bands at 389 k-points) on 16 vCPUs (AMD EPYC), summing to 22 s.", "Together these used 29 vCPU-minutes."]}}